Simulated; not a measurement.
{"formula": "Y6Ga2Al", "space_group": "Immm", "property": "Bader charges", "method": {"name": "r²SCAN, with Bader's analysis of the density", "program": "our DFT code", "known_error": "In our tests on over 100 crystals, our DFT code's and VASP's mean charges of an element differed by 0.01 e in the median, and by about 0.3 e at most, in perchlorates, where our DFT code's match a calculation with all the electrons."}, "notes": ["Sites are numbered by element in the order of the structure's list, and are given only where an element's atoms differ by 0.05 e or more.", "A Bader charge is not an oxidation state: in a salt it's usually smaller, and in an alloy it also counts how the atoms share the space.", "Our own script averages the atoms' charges, and gives any maximum of the density on a bond between two like atoms of a non-metal or metalloid to those atoms.", "Electrons between the atoms, as in an electride, count as an atom's unless the density has a maximum there."], "values": {"mean_charges_e": {"Y": 1.12, "Ga": -2.12, "Al": -2.48}, "charges_of_unlike_sites_e": {"Y1": 1.25, "Y2": 0.8, "Y3": 1.31, "Al1": -2.32, "Al2": -2.63}, "mean_basin_volumes_Å3": {"Y": 22.6, "Ga": 32.3, "Al": 44.9}}, "structure": {"cell": {"a": 9.641, "b": 9.655, "c": 10.526}, "sites": [["Y", "8l", 0, 0.2001, 0.1786], ["Y", "8m", 0.3041, 0, 0.2405], ["Y", "8n", 0.321, 0.274, 0], ["Ga", "4e", 0.1527, 0, 0], ["Ga", "4i", 0, 0, 0.3804], ["Al", "2b", 0, 0.5, 0.5], ["Al", "2d", 0.5, 0, 0.5]], "relaxed_in": "r²SCAN", "starting_structure": "a calculated one from the Alexandria database"}, "ground_state": {"method": "r²SCAN", "program": "our DFT code", "energy_above_hull_meV_per_atom": 0, "magnetic_order": "none"}, "run_times": {"this_property": ["Our DFT code, r²SCAN single point with Bader charges (18 atoms, 192 k-points): 21 s on 16 vCPUs (Intel Xeon)."]}}